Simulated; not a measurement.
{"fragment": "CH3", "formula": "CH3", "covered_by": "C6H6*, 3 in the cell, or 1.7 a nm²", "abbreviations": {"C6H6": "benzene, C6H6"}, "face": "C54-TiSi₂(111)", "about": "Part of a network of reactions for the thermal atomic layer deposition of TiSi2 on itself. The slab was cut from the crystal at rev-vdW-DF2's lattice (a = 4.805, b = 8.267, c = 8.541 Å), and is 6.9 Å thick, with its lowest 42% of atoms held and Si outermost. In rev-vdW-DF2 it had the lowest surface energy of 26 endings of 9 low-index faces that aren't polar, each in its smallest cell, at chemical potentials midway between those of the film's equilibria with its two neighbouring solids. In rev-vdW-DF2's tests of this slab with Cl, CO and an adatom, a finer k-mesh than the energies' moved an energy of adsorption by up to 0.01 eV (1.1%), a wider cell (where the site was the same) by 0.006 eV (0.5%), and more held layers by 0.04 eV (3.5%), where the percentages are of those energies' mean size. The film is taken to be this form of the crystal, though it may grow in another, or be amorphous.", "method": "Plane-wave PAW DFT in our DFT code. rev-vdW-DF2 made the structures and vibrations, from starts that learned potentials proposed, and r²SCAN+rVV10, optB88-vdW and RPBE are single points on those structures. optB88-vdW is close kin to rev-vdW-DF2, so their agreement shows little. RPBE has no dispersion, so it binds large fragments too weakly, to the slab and to each other. A star marks what is adsorbed. Energies are electronic, with no zero-point energy unless they say so. PET-MAD ran with D3 dispersion. The slab is Ti32Si64, with its lowest 40 atoms held, in a cell of 1.82 nm² by 25 Å, with a dipole correction. Its k-mesh is 2×2 shifted for structures and 2×2 shifted for energies, which are extrapolated from a Gaussian smearing of 0.2 eV. Each energy had a search for lower electronic states. rev-vdW-DF2's also tested for a magnet, and the other methods have spin only where it found one. In a bond or a structure the slab's atoms are marked (s) and the layer's (l), and z is from the slab's highest atom under the layer alone. Atoms count as bonded within 1.22 times the sum of their covalent radii plus 0.1 Å, and hollows of different stacking aren't told apart. Wavenumbers are with the slab held still, so by the reduced mass the stretch of a bond to one of its atoms is too low, by up to about half where that atom is much the lighter. The layer is held still too, so the stretch of a heavy atom's bond to one of its light atoms can be several times too low. The layer's copies are spectators, and whatever the equation names is added to them. Every structure has that same count, which stay whole on the slab but are arranged anew, and its energy is taken against the layer alone, as its own search arranged it, which needn't be the lowest way. What is added can squeeze the spectators into the rest of a small cell, which can cost more than on a wide face at this coverage. Only a metal atom that is added, bare or in a complex, may bond to spectators, and not if one of its ligands is their like. Any other bond to one counts as another species, and so as another step. Whether such a layer would form, or last at a process's temperature, isn't tested here.", "the_layer_alone_in_rev-vdW-DF2": {"copies_by_their_bonds": {"no bond to the slab": 3}}, "known_errors": ["Against 9 binding energies of H, O and small molecules on Ru, Rh and Ir, derived from measurements, the mean absolute error was 0.33 eV (29% of the mean size) in rev-vdW-DF2, 0.49 (43%) in r²SCAN+rVV10, 0.33 (29%) in optB88-vdW and 0.29 (25%) in RPBE. In rev-vdW-DF2, all of them were too strong. RPBE's error is mostly that of NH₃ and two alkanes, which it binds too weakly or not at all. In rev-vdW-DF2, 7 differences between them of over 0.2 eV (0.61 on average) were 25% off, and 100% had the right sign. So rev-vdW-DF2 missed our pass mark (0.2 eV and 25%, with differences under 50% off and 85% right in sign). Trends between faces are barely tested. No measured case had a halogen, a precursor or a large ligand, or was on Mo or a compound.", "That check is of clean faces. Among spectators only two values were checked, water's binding among O on Ru and CO's barrier to burning among O on Rh (with 0.44 of a layer, against the measured 0.5), and the mean absolute error was 0.18 eV (20% of the mean size) in rev-vdW-DF2, 0.33 (37%) in r²SCAN+rVV10, 0.18 (21%) in optB88-vdW and 0.27 (30%) in RPBE. These are too few for a pass.", "A lower arrangement may exist. A fragment that is no step's reactant has seldom had such a start.", "Of 161 random states and tops on covered faces, a search twice as long from another seed found one lower by over 0.1 eV for 29 (18%), by 1.12 eV at most, and only a higher one for 25. It found one for 1 of the 2 that had none.", "In 14 random cases with no spin in the narrower cells, VASP's r²SCAN+rVV10 gave the saddles' heights over their two ends within 0.008 eV of this program's on average (1.0% of their mean size), and 0.04 eV at worst."], "search": "The learned potential PET-MAD relaxed 72 starts, and then 32 changes to the lowest. Some were set aside, as it bonded to a spectator (6 starts); a spectator broke up (2 starts). Another learned potential relaxed the lowest again. DFT relaxed 4 of the proposed structures.", "reaction": "CH3(g) → CH3*", "its_energy_eV": {"covered": {"rev-vdW-DF2": -2.16, "r²SCAN+rVV10": -2.05, "optB88-vdW": -2.11, "RPBE": -1.73, "range": "0.43 eV, 21% of their mean size (0.11 eV without RPBE)", "signs": "agree"}, "clean": {"rev-vdW-DF2": -2.18, "r²SCAN+rVV10": -2.09, "optB88-vdW": -2.11, "RPBE": -1.72}}, "rise_from_the_clean_face_eV": {"rev-vdW-DF2": 0.02, "r²SCAN+rVV10": 0.04, "optB88-vdW": 0.0, "RPBE": -0.02, "range": "0.06 eV, of values near zero (0.04 eV without RPBE)", "signs": "too near zero to tell"}, "in_rev-vdW-DF2": {"bonded": "C to 1 Si", "bonded_on_the_clean_face": "C to 1 Si", "bonds_to_the_slab_Å": {"C1–Si(s)": [1.92]}, "own_bonds_Å": {"C1–H2": 1.1, "C1–H3": 1.1, "C1–H4": 1.12}, "bader_charge_e": -0.67, "bader_charges_e": {"C1": -0.72, "H2": 0.03, "H3": 0.03, "H4": -0.02}, "work_function_eV": {"the_layer_alone": 4.35, "with_it": 4.26}, "to_the_nearest_spectators_Å": ["H3–H(l) 2.54", "H4–H(l) 2.76", "H2–H(l) 2.92"], "structure_Å": "C1 0.00 0.00 1.50; H2 -0.45 0.86 2.02; H3 0.09 -0.86 2.18; H4 1.06 0.29 1.26; Si(s) -1.13 -0.52 0.04; H(l) -0.43 -3.11 3.24; H(l) 2.83 -0.09 3.33; H(l) -2.28 2.60 3.48"}, "notes": ["Some of the clean face's values are from a cell of another width."], "run_times": ["a search for a fragment's layers with the learned potential PET-MAD (192 atoms): 5,663 s on 16 vCPUs (AMD EPYC).", "anneals by molecular dynamics, and relaxations with a learned potential, and not DFT (132 atoms): 143 s on one shared H100.", "relaxations with a learned potential, and not DFT, 2 runs (132 to 136 atoms): 3 s each on one shared H100.", "rev-vdW-DF2 relaxation of a slab in our DFT code, 8 runs (132 to 136 atoms): 167 to 464 s each on 16 vCPUs (AMD EPYC, Intel Xeon).", "rev-vdW-DF2 single point on a slab in our DFT code, with a search for lower electronic states, 3 runs (132 to 136 atoms): 32 to 344 s each on 16 vCPUs (AMD EPYC).", "a search for a fragment's poses with the learned potential PET-MAD (100 atoms): 117 s on 16 vCPUs (AMD EPYC).", "a search for a fragment's poses among spectators with the learned potential PET-MAD (136 atoms): 768 s on 16 vCPUs (AMD EPYC).", "r²SCAN+rVV10 single point on a slab in our DFT code, with a search for lower electronic states, 2 runs (132 to 136 atoms): 161 to 277 s each on 16 vCPUs (AMD EPYC, Intel Xeon).", "optB88-vdW single point on a slab in our DFT code, with a search for lower electronic states, 2 runs (132 to 136 atoms): 52 to 76 s each on 16 vCPUs (AMD EPYC, Intel Xeon).", "RPBE single point on a slab in our DFT code, with a search for lower electronic states, 2 runs (132 to 136 atoms): 50 to 74 s each on 16 vCPUs (AMD EPYC, Intel Xeon).", "rev-vdW-DF2 force constants of an adsorbate by finite differences in our DFT code (136 atoms): 512 s on 16 vCPUs (AMD EPYC)."]}